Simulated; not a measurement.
{"formula": "CuInHfTe3", "space_group": "Cmcm", "property": "effective masses", "method": {"name": "r²SCAN+rVV10 without spin–orbit coupling or phonons, as the bare bands' conductivity masses, averaged over each edge's carriers at 300 K", "program": "The DFT code and BoltzTraP2 26.3.1"}, "notes": ["A carrier's mass is the harmonic mean over directions.", "The distance to the next band is the least at one k-point, among the states within 0.1 eV of the edge.", "Spin–orbit coupling on its heavy atoms can change the masses markedly.", "Coordinates of k are in the reciprocal axes of the conventional cell.", "The remaining notes are on the crystal's structure and ground state.", "r²SCAN+rVV10 puts Cu's and Ag's filled d levels too high, so such a compound's gap is typically 0.6 to 1.1 eV too narrow, and can close.", "With spin–orbit coupling a gap in r²SCAN+rVV10 is usually too narrow, so it needn't be nearer the real one than the gap without."], "caution": "Some of these results are doubtful; see the notes after them.", "values": {"electron_mass_mₑ": 0.34, "electron_masses_by_direction_mₑ": {"along a": 0.15, "along c": 0.68, "along b": 1.6}, "electron_density_of_states_mass_mₑ": 0.87, "effective_density_of_conduction_states_at_300_K_per_cm3": 2e+19, "conduction_bottom_at": "Γ", "distance_to_the_next_conduction_band_eV": 0.0, "hole_mass_mₑ": 0.29, "hole_masses_by_direction_mₑ": {"along a": 0.14, "along c": 0.47, "along b": 1.2}, "hole_density_of_states_mass_mₑ": 0.59, "effective_density_of_valence_states_at_300_K_per_cm3": 1.1e+19, "valence_top_at": "zone-boundary point k = (0, 1, 0)", "distance_to_the_next_valence_band_eV": 0.02}, "structure": {"cell": {"a": 4.05, "b": 14.933, "c": 10.677}, "sites": [["Cu", "4c", 0, 0.466, 0.25], ["In", "4c", 0, 0.7536, 0.25], ["Hf", "4a", 0, 0, 0], ["Te", "4c", 0, 0.0749, 0.25], ["Te", "8f", 0, 0.3656, 0.0531]], "relaxed_in": "r²SCAN+rVV10", "starting_structure": "a calculated one from the Open Quantum Materials Database"}, "ground_state": {"method": "r²SCAN+rVV10", "program": "dft", "energy_above_hull_meV_per_atom": 70, "magnetic_order": "none"}, "notes_on_the_results": {"notes": ["HSE06 puts the conduction bottom at zone-boundary point k = (0, 1, 0), so the electrons' masses may differ from these.", "HSE06 puts the valence top at Γ, so the holes' masses may differ from these.", "Spin–orbit coupling may invert these bands, which would make these masses false."], "on_the_method": {"known_error": "Spin–orbit coupling takes much of this crystal's gap, so these masses can be far off, which our tests don't cover."}}, "run_times": {"this_property": ["r²SCAN+rVV10 single point with band energies, 6 runs (12 atoms, 96 k-points): from 14 s (bands at 42 k-points) to 32 s (bands at 320 k-points) on 16 vCPUs, summing to 2.1 min.", "BoltzTraP2, band interpolation and Boltzmann transport (12 atoms, 6 bands, 690 irreducible k-points): 14 s on 4 vCPUs (AMD EPYC).", "Together these used 35 vCPU-minutes."]}}